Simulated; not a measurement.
{"formula": "CaPd4Al6", "space_group": "P-6m2", "property": "electric field gradients and quadrupole couplings", "method": {"name": "r²SCAN", "program": "our DFT code", "known_error": "In our tests on 74 crystals, 83 quadrupole couplings of various elements lay typically 10% from the measured ones, and within 25% four times in five, though small ones can be far off."}, "notes": ["The gradients are for atoms at rest. Vzz is the tensor's principal value of largest size. A coupling is the size of eQVzz/h, for the isotope's tabulated quadrupole moment Q (Stone, IAEA, INDC(NDS)-0833, 2021). A site's number counts its element's sites in the structure's order."], "caution": "Some of these results are doubtful; see the notes after them.", "values": {"sites": {"Ca": {"Vzz_1e21_V_per_m2": -1.53, "asymmetry": 0.0, "isotope": "43Ca", "quadrupole_coupling_size_MHz": 1.51, "highest_NQR_line_MHz": 0.324}, "Pd1": {"Vzz_1e21_V_per_m2": -9.79, "asymmetry": 0.0, "isotope": "105Pd", "quadrupole_coupling_size_MHz": 156, "highest_NQR_line_MHz": 46.9}, "Pd2": {"Vzz_1e21_V_per_m2": -2.5, "asymmetry": 0.79, "isotope": "105Pd", "quadrupole_coupling_size_MHz": 39.8, "highest_NQR_line_MHz": 10.9}, "Al1": {"Vzz_1e21_V_per_m2": 0.87, "asymmetry": 0.84, "Vzz_axis": "at right angles to c", "isotope": "27Al", "quadrupole_coupling_size_MHz": 3.1, "highest_NQR_line_MHz": 0.84}, "Al2": {"Vzz_1e21_V_per_m2": -0.79, "asymmetry": 0.45, "Vzz_axis": "at right angles to c", "isotope": "27Al", "quadrupole_coupling_size_MHz": 2.79, "highest_NQR_line_MHz": 0.809}}}, "structure": {"cell": {"a": 7.234, "c": 4.072}, "sites": [["Ca", "1a", 0, 0, 0], ["Pd", "1c", "1/3", "2/3", 0], ["Pd", "3k", 0.7975, 0.2025, 0.5], ["Al", "3j", 0.5343, 0.4657, 0], ["Al", "3k", 0.2023, 0.7977, 0.5]], "relaxed_in": "r²SCAN", "starting_structure": "a calculated one from the Alexandria database"}, "ground_state": {"method": "r²SCAN", "program": "our DFT code", "energy_above_hull_meV_per_atom": 56, "magnetic_order": "none"}, "notes_on_the_results": {"notes": ["At Al1, a coarser mesh of k-points changes the gradient by 6%.", "By Löwdin's projections, Al1's p orbital along the axis of Vzz holds 0.74 electrons, and the two across it 0.74 each on average; Al2's p orbital along the axis of Vzz holds 0.78 electrons, and the two across it 0.71 each on average. These counts move charge from anions to cations, so they compare only between sites with like neighbours, and to about 0.03 electron. In our tests an imbalance of under 0.2 electron followed the gradient poorly.", "The gradient at Pd1 and Pd2 is what is left of large parts that cancel. In our repeats of gradients over 0.3 × 10²¹ V/m² that passed our other checks, our DFT code's and VASP's sizes differed by over a quarter at 3 of 36 sites of Pd and 12 of 55 of Pt.", "At Ca, Pd1 and Pd2, a coarser mesh of k-points may change the gradient by up to a quarter, or by 0.04 × 10²¹ V/m² where it is small.", "Where the asymmetry is near 1, Vzz's sign and axis say little."]}, "run_times": {"this_property": ["Our DFT code, r²SCAN single point with electric field gradients (11 atoms, 1,296 k-points): 8 s on 16 vCPUs (AMD EPYC).", "Our DFT code, r²SCAN single point with electric field gradients (11 atoms, 588 k-points): 21 s on 4 vCPUs (AMD EPYC).", "Our DFT code, r²SCAN single point (11 atoms, 588 k-points): 33 s on 4 vCPUs (Intel Xeon).", "Together these used 5.7 vCPU-minutes."]}}